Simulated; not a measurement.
{"material": "amorphous SiO₂/largely crystalline HfO₂ with an oxide layer of 75% U and 25% Yb", "family": "dipole layers between amorphous silica and largely crystalline hafnia", "design": {"dopant": "U", "codopant": "Yb", "share": 25}, "added_cations_1e14_per_cm2": {"U": 5.44, "Yb": 1.81}, "method": "Learned potentials made this structure. NEP89 quenched the two films, and PET-MAD relaxed them, and then, with every mass set to 25 u, melted the middle of the stack at 5000 K, held it at 3200 K for 4.5 ps, cooled it to 1400 K in 9 ps and then to 100 K, and relaxed it. r²SCAN in VASP at 420 eV (PAW, Γ point, dipole correction) then relaxed it for up to 12 steps, towards 0.12 eV/Å. Atoms tagged 0 stayed where the potentials put them, and those tagged 2 moved as one body. A threshold shift is the vacuum step of a blank, which is the same stack with a layer of HfO₂, less this stack's. The learned potential is poor for open 4f shells, so it melted Lu in place of Yb, and only the DFT relaxation tells the two apart. There Yb is trivalent, with its 4f electrons held in the core, so their levels are left out of the gap. Our DFT code has no PAW file of Eu, Gd or Yb with 4f in the core, so VASP calculated these cells. The undoped ones are our DFT code's.", "check_against_measurements": "This method missed its check: for six elements, differences between mean shifts were 0.32 V off, where 0.25 was allowed and predicting no change gives 0.44. That supports a large change's direction, and not its size. The other quantities are unchecked. No measured shift was compared for U. No measured shift was compared for Yb.", "limits": "There is no silicon channel, gate metal or fixed charge, and the layer was put at the interface by hand. The potentials have no explicit long-range electrostatics. PET-MAD's energies favour large dipoles more than r²SCAN's do, so it probably exaggerates differences between layers. The slab's free faces can set its gap. The melt's height is fixed by an assumed volume for each oxide, which the added thickness mostly repeats.", "note": "This is one small glass. Its step scatters from glass to glass by 0.6 to 1.2 V, depending on the layer, so only the mean of many is a prediction. A state's shares are of its weight inside VASP's PAW spheres, and another division would give other shares.", "zero_of_the_shifts": "The blank only adds HfO₂ to HfO₂, which should shift nothing, yet its vacuum step lies 0.26 ± 0.05 V from that of the stack with no layer, for an unknown cause. So the zero of these shifts is unsure by about that much, and those from the blank were mostly more negative than the measured ones. This layer's mean shift is negative from the blank and positive from the stack with no layer, so the calculation doesn't show which way it moves a threshold.", "threshold_shift_of_all_cells_V": {"mean": -0.079, "standard_error": 0.065, "cells": 127, "mean_from_the_stack_with_no_layer": 0.186}, "r2SCAN": {"vacuum_step_hafnia_less_silica_eV": -0.387, "slab_gap_eV": 0.747, "highest_filled_state_shares": {"O": 0.94, "Si": 0.0, "Hf": 0.06, "Yb": 0.0, "U": 0.0}, "lowest_empty_state_shares": {"O": 0.03, "Si": 0.0, "Hf": 0.0, "Yb": 0.0, "U": 0.97}, "threshold_shift_V": -0.62, "largest_force_left_eV_per_angstrom": 0.077, "dopants": {"U": {"effective_coordination_number": 4.68, "oxygen_bond_angstrom": 2.028, "share_of_its_oxygens_on_Si": 0.23, "share_of_its_oxygens_on_Hf": 0.5}, "Yb": {"effective_coordination_number": 5.64, "oxygen_bond_angstrom": 2.208, "share_of_its_oxygens_on_Si": 0.46, "share_of_its_oxygens_on_Hf": 0.46}}, "Si_O_Si_bridges": 40, "oxygens_on_one_Si": 16, "O_O_bonds": 0}, "structure_from_the_learned_potentials": {"cell_angstrom": [10.5, 10.5, 30.0], "elements": "O Si O Si O O O O O O Si O Si O O O O Si O Si O O O Si O O Si O O O O Si Si Si O O Si O Si O O O O O O O Si Si Si O Si O Si Si O Si O O O O Si O Si Si O O O O O O Si O O Hf O O Hf Hf Hf Hf O Hf O O Hf O Hf Hf Hf Hf O Hf O O O Hf O O Hf Hf O O O O O O O O O O O Hf Hf O O O O O Hf O Hf Hf O Hf Hf O O O Hf O O O O O O O Hf O O O O O O O O O O O O O O O Yb U O O Yb O O O U O U O O O U O O O U O U", "tags": "01110011101001001010010001100110000011100011000111010000011110111111101121121222211212222111122112211222212212121121222121121112222112111112121111111111111111111111111111111", "positions_angstrom": [[3.092, 1.121, 7.498], [10.133, 8.785, 15.718], [5.401, 5.822, 9.605], [5.846, 9.104, 10.745], [2.183, 6.984, 5.707], [3.866, 6.94, 7.748], [1.639, 2.309, 9.292], [10.084, 9.836, 14.492], [2.603, 0.69, 11.337], [9.058, 6.115, 8.416], [2.945, 9.873, 10.491], [5.565, 9.463, 7.34], [1.804, 0.98, 8.464], [0.383, 6.89, 10.502], [3.583, 2.873, 5.684], [0.832, 9.074, 6.346], [8.32, 1.41, 12.809], [8.568, 6.41, 6.906], [1.991, 10.057, 9.204], [7.041, 9.083, 7.902], [3.903, 4.361, 7.981], [5.754, 6.36, 16.973], [1.005, 6.893, 8.019], [4.42, 4.039, 6.467], [9.868, 6.897, 6.017], [5.288, 7.906, 11.628], [7.03, 1.168, 11.843], [9.535, 0.22, 5.338], [8.294, 2.97, 7.967], [1.419, 3.225, 11.551], [2.519, 8.458, 11.189], [8.001, 0.454, 5.87], [0.483, 0.132, 6.072], [3.167, 1.306, 5.893], [6.786, 10.088, 5.132], [8.024, 4.979, 6.283], [1.926, 6.925, 11.045], [7.393, 4.228, 9.991], [2.496, 8.056, 16.848], [7.524, 7.674, 7.148], [7.779, 2.079, 5.692], [0.487, 0.898, 7.519], [6.884, 8.861, 9.495], [1.388, 2.216, 17.772], [7.997, 10.326, 7.4], [5.934, 3.531, 6.674], [3.774, 6.914, 6.103], [8.147, 2.877, 9.595], [0.644, 3.249, 10.118], [7.468, 6.448, 14.575], [7.532, 3.424, 6.616], [5.072, 4.008, 11.425], [3.947, 5.738, 8.854], [5.308, 9.598, 5.743], [4.627, 8.132, 5.392], [0.841, 7.464, 6.495], [4.285, 0.281, 5.326], [7.289, 1.677, 10.312], [4.521, 9.883, 10.158], [10.474, 7.281, 15.053], [1.942, 1.826, 12.263], [4.343, 5.45, 5.639], [0.05, 6.14, 9.08], [6.185, 4.974, 10.76], [9.632, 2.699, 10.226], [2.106, 6.475, 12.6], [0.545, 4.633, 9.324], [2.846, 6.032, 10.029], [7.756, 6.666, 19.212], [1.712, 0.873, 5.261], [6.632, 5.538, 13.564], [2.581, 7.108, 15.433], [3.639, 3.217, 22.861], [8.7, 10.495, 20.635], [6.608, 3.98, 14.099], [8.84, 8.463, 24.815], [4.55, 10.498, 17.978], [10.137, 3.212, 24.444], [2.225, 8.465, 23.343], [4.889, 3.213, 24.445], [6.36, 10.213, 23.053], [3.392, 3.167, 20.622], [6.947, 3.977, 18.112], [8.889, 6.712, 22.858], [6.543, 8.224, 19.524], [8.84, 1.465, 24.815], [10.136, 6.712, 24.443], [10.138, 10.212, 24.444], [7.474, 1.463, 23.34], [3.309, 10.289, 20.688], [1.028, 8.913, 16.729], [7.481, 3.164, 19.982], [1.289, 3.351, 19.982], [8.889, 10.211, 22.858], [3.591, 8.466, 24.819], [4.64, 3.532, 13.302], [0.035, 0.188, 19.952], [3.59, 4.969, 24.82], [2.224, 4.966, 23.344], [2.583, 6.668, 20.165], [8.592, 8.6, 16.312], [0.781, 4.963, 24.866], [3.59, 1.466, 24.818], [8.84, 4.964, 24.816], [1.112, 6.715, 23.055], [4.902, 2.25, 14.963], [8.89, 3.213, 22.857], [6.033, 8.462, 24.863], [4.565, 3.743, 16.948], [6.362, 3.212, 23.055], [3.072, 2.153, 13.335], [4.888, 10.212, 24.445], [6.776, 7.728, 15.928], [0.5, 6.189, 20.016], [6.032, 1.462, 24.866], [4.058, 1.478, 19.437], [1.111, 3.213, 23.056], [1.111, 10.215, 23.055], [7.475, 4.963, 23.34], [8.295, 1.524, 18.893], [2.224, 1.464, 23.344], [8.977, 6.068, 20.604], [4.992, 5.739, 13.612], [7.474, 8.463, 23.34], [0.847, 0.349, 18.183], [6.083, 1.19, 17.309], [7.522, 4.875, 21.257], [3.639, 10.214, 22.86], [4.888, 6.712, 24.444], [6.36, 6.712, 23.053], [3.64, 6.716, 22.86], [6.264, 9.106, 17.552], [9.244, 4.199, 19.728], [0.782, 8.463, 24.868], [5.551, 8.485, 14.576], [2.432, 1.476, 21.308], [7.883, 0.153, 17.42], [9.839, 0.209, 16.881], [3.203, 4.707, 18.98], [0.782, 1.462, 24.868], [0.058, 4.446, 14.089], [6.032, 4.962, 24.866], [2.675, 5.015, 21.305], [3.633, 9.856, 13.555], [2.556, 10.0, 18.803], [8.511, 2.147, 15.705], [1.838, 4.454, 16.558], [5.37, 3.728, 20.128], [5.7, 1.696, 12.623], [5.057, 9.632, 19.872], [3.792, 8.982, 16.74], [4.87, 6.805, 19.698], [4.027, 7.591, 13.224], [0.59, 4.307, 18.579], [2.422, 7.124, 18.159], [0.993, 2.014, 15.243], [6.538, 3.015, 16.158], [10.147, 5.232, 17.36], [0.556, 1.187, 12.821], [2.454, 8.448, 21.117], [5.182, 5.099, 18.471], [7.515, 1.511, 21.232], [2.787, 2.762, 16.081], [2.945, 4.352, 14.401], [6.842, 0.236, 15.024], [7.646, 8.614, 21.198], [5.132, 0.13, 14.322], [7.014, 5.698, 11.986], [6.667, 10.072, 11.798], [3.374, 0.93, 16.445], [1.267, 5.694, 14.665], [8.177, 9.466, 19.005], [9.764, 1.451, 14.35]]}, "structure_after_r2SCAN": {"cell_angstrom": [10.5, 10.5, 30.0], "elements": "O Si O Si O O O O O O Si O Si O O O O Si O Si O O O Si O O Si O O O O Si Si Si O O Si O Si O O O O O O O Si Si Si O Si O Si Si O Si O O O O Si O Si Si O O O O O O Si O O Hf O O Hf Hf Hf Hf O Hf O O Hf O Hf Hf Hf Hf O Hf O O O Hf O O Hf Hf O O O O O O O O O O O Hf Hf O O O O O Hf O Hf Hf O Hf Hf O O O Hf O O O O O O O Hf O O O O O O O O O O O O O O O Yb U O O Yb O O O U O U O O O U O O O U O U", "tags": "01110011101001001010010001100110000011100011000111010000011110111111101121121222211212222111122112211222212212121121222121121112222112111112121111111111111111111111111111111", "positions_angstrom": [[3.092, 1.121, 7.498], [10.117, 8.822, 15.683], [5.409, 5.841, 9.581], [5.886, 9.143, 10.757], [2.183, 6.984, 5.707], [3.866, 6.94, 7.748], [1.639, 2.321, 9.278], [10.065, 9.824, 14.405], [2.605, 0.719, 11.373], [9.058, 6.115, 8.416], [2.978, 9.918, 10.514], [5.565, 9.463, 7.34], [1.804, 0.98, 8.464], [0.397, 6.946, 10.495], [3.583, 2.873, 5.684], [0.832, 9.074, 6.346], [8.309, 1.506, 12.808], [8.568, 6.41, 6.906], [2.011, 10.075, 9.231], [7.041, 9.083, 7.902], [3.903, 4.361, 7.981], [5.787, 6.487, 16.936], [1.005, 6.893, 8.019], [4.42, 4.039, 6.467], [9.868, 6.897, 6.017], [5.326, 7.943, 11.634], [7.022, 1.2, 11.845], [9.535, 0.22, 5.338], [8.294, 2.97, 7.967], [1.418, 3.227, 11.554], [2.571, 8.483, 11.203], [8.001, 0.454, 5.87], [0.483, 0.132, 6.072], [3.167, 1.306, 5.893], [6.786, 10.088, 5.132], [8.024, 4.979, 6.283], [1.938, 6.962, 11.034], [7.434, 4.265, 9.978], [2.507, 8.19, 16.793], [7.524, 7.674, 7.148], [7.779, 2.079, 5.692], [0.487, 0.898, 7.519], [6.9, 8.879, 9.496], [1.382, 2.302, 17.653], [7.997, 10.326, 7.4], [5.934, 3.531, 6.674], [3.774, 6.914, 6.103], [8.153, 2.892, 9.592], [0.647, 3.252, 10.119], [7.419, 6.596, 14.503], [7.532, 3.424, 6.616], [5.114, 4.016, 11.391], [3.947, 5.738, 8.854], [5.308, 9.598, 5.743], [4.627, 8.132, 5.392], [0.841, 7.464, 6.495], [4.285, 0.281, 5.326], [7.264, 1.724, 10.32], [4.558, 9.942, 10.198], [10.47, 7.334, 15.031], [1.934, 1.848, 12.296], [4.343, 5.45, 5.639], [0.046, 6.16, 9.089], [6.212, 5.005, 10.722], [9.637, 2.693, 10.216], [2.107, 6.518, 12.6], [0.541, 4.659, 9.371], [2.855, 6.046, 10.037], [7.761, 6.817, 19.11], [1.712, 0.873, 5.261], [6.602, 5.655, 13.504], [2.601, 7.24, 15.382], [3.624, 3.329, 22.733], [8.698, 10.577, 20.574], [6.594, 4.098, 14.057], [8.824, 8.575, 24.687], [4.546, 10.636, 17.936], [10.121, 3.324, 24.315], [2.21, 8.577, 23.214], [4.873, 3.325, 24.317], [6.344, 10.325, 22.925], [3.357, 3.272, 20.561], [6.919, 4.131, 18.075], [8.873, 6.824, 22.73], [6.547, 8.361, 19.418], [8.824, 1.577, 24.687], [10.121, 6.824, 24.315], [10.122, 10.324, 24.316], [7.458, 1.575, 23.212], [3.302, 10.396, 20.61], [1.015, 9.028, 16.671], [7.484, 3.288, 19.924], [1.3, 3.429, 19.874], [8.873, 10.324, 22.73], [3.575, 8.578, 24.691], [4.666, 3.578, 13.248], [-0.013, 0.251, 19.781], [3.574, 5.081, 24.691], [2.208, 5.078, 23.216], [2.593, 6.794, 20.115], [8.62, 8.641, 16.335], [0.765, 5.075, 24.738], [3.574, 1.578, 24.69], [8.824, 5.076, 24.688], [1.096, 6.827, 22.926], [4.965, 2.347, 14.922], [8.874, 3.325, 22.729], [6.018, 8.574, 24.735], [4.54, 3.873, 16.878], [6.346, 3.324, 22.926], [3.052, 2.213, 13.382], [4.872, 10.324, 24.316], [6.793, 7.842, 15.908], [0.487, 6.289, 19.883], [6.017, 1.574, 24.738], [4.099, 1.581, 19.369], [1.095, 3.325, 22.928], [1.096, 10.327, 22.927], [7.459, 5.075, 23.212], [8.252, 1.734, 18.699], [2.208, 1.576, 23.216], [8.96, 6.21, 20.514], [4.957, 5.816, 13.536], [7.458, 8.575, 23.212], [0.827, 0.42, 18.053], [6.028, 1.3, 17.129], [7.498, 5.02, 21.122], [3.624, 10.326, 22.732], [4.872, 6.824, 24.316], [6.344, 6.824, 22.925], [3.624, 6.828, 22.731], [6.239, 9.235, 17.455], [9.246, 4.312, 19.646], [0.766, 8.575, 24.739], [5.521, 8.586, 14.566], [2.417, 1.579, 21.187], [7.858, 0.328, 17.318], [9.815, 0.352, 16.691], [3.181, 4.862, 18.877], [0.766, 1.574, 24.739], [0.057, 4.628, 13.985], [6.017, 5.074, 24.737], [2.64, 5.112, 21.187], [3.709, 9.983, 13.545], [2.544, 10.184, 18.701], [8.465, 2.261, 15.648], [1.828, 4.589, 16.493], [5.34, 3.841, 20.058], [5.689, 1.704, 12.649], [5.025, 9.714, 19.767], [3.772, 9.157, 16.656], [4.842, 6.923, 19.604], [4.017, 7.704, 13.192], [0.552, 4.418, 18.498], [2.441, 7.281, 18.11], [0.906, 2.183, 15.159], [6.565, 3.193, 16.112], [10.05, 5.255, 17.234], [0.536, 1.208, 12.835], [2.418, 8.581, 21.004], [5.142, 5.204, 18.422], [7.524, 1.602, 21.094], [2.758, 2.879, 15.978], [2.959, 4.413, 14.368], [6.979, 0.186, 15.026], [7.668, 8.712, 21.08], [5.166, 0.211, 14.451], [7.017, 5.764, 11.936], [6.733, 10.097, 11.796], [3.378, 1.056, 16.31], [1.289, 5.806, 14.632], [8.092, 9.665, 18.919], [9.717, 1.402, 14.364]]}, "run_times": ["melt and quench of 2 cells with the learned potential PET-MAD, 64 runs (173 atoms): 2,969 to 5,810 s each on 4 vCPUs (AMD EPYC, Intel Xeon).", "r²SCAN relaxation in VASP, 127 runs (173 atoms): 1,730 to 6,597 s each on 16 vCPUs (AMD EPYC, Intel Xeon).", "HSE06 single point in VASP, 4 runs (173 atoms): 1,782 to 3,195 s each on 16 vCPUs (AMD EPYC, Intel Xeon).", "r²SCAN relaxation in VASP, with no result as it passed its time limit: 24,004 s on 16 vCPUs (Intel Xeon)."]}